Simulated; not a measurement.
{"formula": "MgZn2F6", "space_group": "P4_2/mnm", "property": "elastic stiffness", "method": {"name": "r²SCAN, from the stresses under strains of about 1% with the atoms relaxed, at 0 K", "program": "dft", "known_error": "In our tests of r²SCAN on semiconductors and insulators without moments, the bulk modulus was typically 6% from the measured one (167 crystals), and the shear modulus 4%, mostly too high (57)."}, "notes": ["The constants are the independent ones, in Voigt's notation, with x along a and y in the plane of a and b.", "The first three moduli are a polycrystal's, as Hill's means of Reuss's and Voigt's bounds, and they give the sound speeds and the Debye temperature. The hydrostatic bulk modulus is a single crystal's, in the limit of zero pressure. The minimum conductivity is Cahill's estimate of what vibrations alone would carry in the same solid fully disordered, at high temperature, and isn't the crystal's.", "An elastically stable crystal can still have unstable vibrations.", "The remaining notes are on the crystal's structure and ground state.", "The gap of a halide in r²SCAN is typically 25 to 35% too narrow, by our tests."], "values": {"bulk_modulus_GPa": 113, "shear_modulus_GPa": 42.6, "young_modulus_GPa": 114, "poisson_ratio": 0.33, "elastically_stable": true, "elastic_constants_GPa": {"C11": 136, "C12": 102, "C13": 86.8, "C33": 203, "C44": 43.3, "C66": 90.0}, "density_g_per_cm3": 4.39, "hydrostatic_bulk_modulus_GPa": 112, "bulk_modulus_bounds_GPa": [112, 114], "shear_modulus_bounds_GPa": [36.6, 48.6], "universal_anisotropy_index": 1.7, "bulk_over_shear_modulus": 2.65, "young_moduli_along_x_y_z_GPa": [56.6, 56.6, 139], "linear_compressibilities_along_x_y_z_per_TPa": [3.5, 3.5, 1.93], "longitudinal_sound_speed_km_per_s": 6.22, "transverse_sound_speed_km_per_s": 3.12, "mean_sound_speed_km_per_s": 3.49, "debye_temperature_K": 464, "minimum_lattice_thermal_conductivity_W_per_m_K": 1.4}, "structure": {"cell": {"a": 4.677, "c": 9.3}, "sites": [["Mg", "2a", 0, 0, 0], ["Zn", "4e", 0, 0, 0.3336], ["F", "4f", 0.2996, 0.2996, 0], ["F", "8j", 0.3046, 0.3046, 0.3365]], "relaxed_in": "r²SCAN", "starting_structure": "a calculated one from the Alexandria database"}, "ground_state": {"method": "r²SCAN", "program": "dft", "energy_above_hull_meV_per_atom": 2, "magnetic_order": "none"}, "run_times": {"this_property": ["r²SCAN relaxation in a fixed cell for the elastic constants, 5 runs (18 atoms, 100 k-points): from 7 s (2 steps) to 16 s (4 steps) on 16 vCPUs (AMD EPYC), summing to 63 s."]}}